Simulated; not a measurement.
{"formula": "CuMgP2O7", "space_group": "P2_1/c", "property": "refractive index and optical absorption", "method": {"name": "r²SCAN by independent particles, moved to HSE06's gap, without excitons, local fields, phonons or spin–orbit coupling", "program": "dft", "known_error": "We have no test on magnets, and in our tests on 54 other crystals with direct gaps over 1.2 eV, it missed the refractive index measured below the gap by 3% on average."}, "notes": ["The onsets share the error of HSE06's gap. In our tests on nine magnetic oxides of copper, HSE06's gap was always wider than the measured one, by 1.4 eV on average.", "Coordinates of k are in the reciprocal axes of the conventional cell.", "The remaining notes are on the crystal's structure and ground state.", "r²SCAN can choose the wrong magnetic order, or give one to a crystal that really has none."], "caution": "Some of these results are doubtful; see the notes after them.", "values": {"refractive_index_at_long_wavelengths": 1.67, "electronic_permittivity": 2.78, "refractive_index_at_589_nm": 1.69, "refractive_index_at_589_nm_by_polarisation": {"at 44° from c": 1.61, "along b": 1.72, "at 21° from a": 1.73}, "birefringence_at_long_wavelengths": 0.1, "birefringence_at_589_nm": 0.116, "abbe_number": 45, "onset_of_direct_absorption_at_1_per_μm_eV": 4.32, "onset_above_band_gap_eV": 0.03, "onset_of_direct_absorption_at_10_per_μm_eV": 4.51, "direct_absorption_at_589_nm_per_μm": 0, "efficiency_of_an_ideal_solar_cell_0.5_μm_thick_by_direct_absorption_percent": 0.0}, "structure": {"cell": {"a": 6.887, "b": 8.222, "c": 9.046, "beta": 112.4}, "sites": [["Cu", "4e", 0.2152, 0.0583, 0.342], ["Mg", "4e", 0.2632, 0.0684, 0.8913], ["P", "4e", 0.0445, 0.7246, 0.9731], ["P", "4e", 0.4469, 0.7297, 0.2621], ["O", "4e", -0.0027, 0.5885, 0.8483], ["O", "4e", 0.0758, 0.6123, 0.4105], ["O", "4e", 0.1211, 0.2337, 0.4519], ["O", "4e", 0.2552, 0.6626, 0.1096], ["O", "4e", 0.3721, 0.2404, 0.2974], ["O", "4e", 0.3949, 0.6079, 0.8131], ["O", "4e", 0.4849, 0.5969, 0.3859]], "relaxed_in": "r²SCAN", "starting_structure": "a calculated one from the Alexandria database"}, "ground_state": {"method": "r²SCAN", "program": "dft", "energy_above_hull_meV_per_atom": 0, "magnetic_order": "antiferromagnetic"}, "notes_on_the_results": {"notes": ["Every transition is moved up by 2.47 eV, which makes the least direct gap 4.32 eV, as in HSE06. The band gap in HSE06 is 4.30 eV, and without phonons nothing is absorbed between the two.", "The transition across r²SCAN's least direct gap, at a point near k = (0.49, 0.18, 0.01), is forbidden or nearly so: its Kane energy 2|p|²/m is under 0.01 eV. No transition at that point up to 3.0 eV higher has a mean Kane energy of 1 eV.", "The polarisations' onsets lie close together: their spread, from where one reaches 1 per μm to where all do, is 0.01 eV.", "Up to 11 eV, the mean ε₂, smoothed by 0.1 eV, has peaks of 0.74 at 4.6 eV, 1.1 at 5.3 eV, 0.66 at 6.7 eV and 0.31 at 8.4 eV.", "The shift exceeds the gap that it corrects, so the strength of the absorption near the edge is uncertain. Where that absorption is strong, the index is uncertain too, even at long wavelengths. In a magnet one shift for all transitions is crude, and those within an ion's own shell, which colour many such crystals, are missing. Local fields, which are strong in a molecule or a molecular ion, would lower the index most along its bonds, and can halve the birefringence.", "The remaining notes are on the crystal's structure and ground state.", "Without a U, the gap in r²SCAN of a compound with moments on an open d shell can be several times too narrow."]}, "run_times": {"this_property": ["HSE06 single point with band energies (44 atoms, 20 k-points, bands at 8 k-points, spin-polarised): 93 s on 32 vCPUs (AMD EPYC).", "r²SCAN single point with independent-particle optics (44 atoms, 90 k-points, 274 bands, k·p interpolation between the k-points, spin-polarised): 4.8 min on 16 vCPUs (Intel Xeon).", "r²SCAN single point with independent-particle optics (44 atoms, 90 k-points, 1 k-point for the optics, 59 empty bands, spin-polarised): 4.6 min on 16 vCPUs (Intel Xeon).", "Together these used 3.3 vCPU-hours."]}}